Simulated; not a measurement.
{"formula": "HoRh3C", "space_group": "Pm-3m", "property": "plasma frequency and Fermi velocity", "method": {"name": "r²SCAN", "program": "Our DFT code and BoltzTraP2 26.3.1", "known_error": "In our tests on 28 metals, its plasma frequencies missed the measured ones by 13% in the median and were mostly too high, most of all in the magnets Fe and FeSn, at 1.7 and 2.6 times the measured."}, "notes": ["BoltzTraP2 interpolated the bands from 110 irreducible k-points. The sums over the Fermi surface are at 300 K, without spin–orbit coupling. The plasma frequency is Drude's, unscreened. All electrons are taken to have one mean free path λ, which isn't calculated. Correlations that make electrons heavier are left out.", "The remaining notes are on the crystal's structure and ground state.", "Ho is calculated as trivalent, with its 4f electrons held in the core, so their moment and levels are left out. Its PAW file is pslibrary's, regenerated with an added f projector that was set by agreement with VASP."], "structure": {"cell": {"a": 4.136}, "sites": [["Ho", "1a", 0, 0, 0], ["Rh", "3c", 0, 0.5, 0.5], ["C", "1b", 0.5, 0.5, 0.5]], "relaxed_in": "r²SCAN", "starting_structure": "a calculated one from the Materials Project"}, "values": {"plasma_frequency_eV": 1.96, "rms_fermi_velocity_1e5_m_per_s": 4.8, "resistivity_times_mean_free_path_1e-16_ohm_m2": 72.7}, "ground_state": {"method": "r²SCAN", "program": "our DFT code", "energy_above_hull_meV_per_atom": 20, "magnetic_order_without_4f_moments": "none"}, "notes_on_the_results": {"notes": ["On their own k-mesh, these sums have 0.090 states per eV and atom at the Fermi level."]}, "run_times": {"this_property": ["Our DFT code, r²SCAN single point with band energies, 3 runs (5 atoms, 686 k-points): from 7 s (bands at 56 k-points) to 11 s (bands at 320 k-points) on 4 vCPUs (AMD EPYC), summing to 26 s.", "BoltzTraP2, band interpolation and Boltzmann transport, 2 runs (5 atoms): 4 s (4 bands, 56 irreducible k-points) and 7 s (6 bands, 110 irreducible k-points) on 4 vCPUs (AMD EPYC).", "Together these used 2.5 vCPU-minutes."]}}